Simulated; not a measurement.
{"material": "amorphous Hf₃₉Zr₃₂Al₂₉ oxide", "family": "amorphous high-κ oxides", "design": {"base": "Hf", "second": "Al", "second_percent": 29, "third": "Zr", "third_percent": 32, "fourth": null, "fourth_percent": 0, "nitrogen": 0}, "nominal_atomic_percent": {"Al": 10.16, "Hf": 13.66, "O": 64.97, "Zr": 11.21}, "method": "One cell of this glass, which learned potentials quenched from the melt and DFT then relaxed. One cell's values scatter about the glass's. Springs kept the hot anions from pairing. So fast a quench leaves more disorder than a real glass has, and the composition may really crystallise or unmix. VASP then calculated the cells in r²SCAN+rVV10 at one k-point, without spin. A cell counts as relaxed if no force is over 0.15 eV/Å. A learned potential proposes how the ions follow a strain or a field, and directions in which it slides are pinned. That can leave one cell's modulus a fifth too high. The moduli are Voigt's averages, an upper bound. Neighbours are counted within 1.32 times the cation's usual distance to its three nearest anions, and their means are over the cations. The mean bond length averages each kind of bond's median. The formation energy is from the elements' crystals and molecules, whose runs had their own cutoff and k-meshes, with no correction. The electrons' responses are plain r²SCAN's. The spectrum is of independent electrons on a finer mesh, with the empty bands raised by HSE06's shift. Tauc's line is fitted where α is 30,000 to 200,000 per cm, and no gap is given where it ends well below the cells' lowest transitions. The index is at 633 nm, from ε∞ in a finite field, with that spectrum's dispersion.", "check_against_measurements": {"summary": "Against measurements on dense films and bulk glasses of oxides and oxynitrides, this method's mean error, and its root-mean-square error in a change, were: density 1% low and 5% (45 cases); Young's modulus 18% low and 21% (29 cases); index 1% high and 3% (34 cases); dielectric constant κ 3% low and 37% (76 cases); Tauc gap 13% low and 23% (31 cases, and 1 with no value). Over amorphous materials of all sorts, they were 1% high and 2% for 50 bond lengths, and 1% high and 13% for 53 coordination numbers. No formation energy or thermal conductivity was compared.", "properties": {"density": {"bar": "met", "least_change_taken_as_resolved": "12%"}, "Young's modulus": {"bar": "missed, with an error in a change of 21% (23% among films), against a bar of 11% and 64% for predicting no change", "least_change_taken_as_resolved": "26%"}, "refractive index": {"bar": "missed, with an error in a change of 4.1% among films, against a bar of 3.5% and 19% for predicting no change", "least_change_taken_as_resolved": "7%"}, "dielectric constant κ": {"bar": "missed, with an error in a change of 37% (45% among films), against a bar of 15% and 90% for predicting no change", "least_change_taken_as_resolved": "57%"}, "Tauc gap": {"bar": "missed, with an error in a change of 23%, against a bar of 9% and 39% for predicting no change", "least_change_taken_as_resolved": "26%"}, "mean bond length": {"bar": "missed, with an error in a change of 2.7% among films, against a bar of 2% and 22% for predicting no change", "least_change_taken_as_resolved": "4%"}, "mean coordination number": {"bar": "missed, with an error in a change of 13% (15% among films), against a bar of 10% and 69% for predicting no change", "least_change_taken_as_resolved": "17%"}}}, "known_limit": "In the comparison with measurements, five of nine films with much La or Zr had a calculated κ of 1.6 to 1.8 times the measured one, though two of LaLuO₃ had a third too little. So a rise in κ that comes from adding either may not be real.", "atoms_in_the_cell": {"Al": 10, "Hf": 14, "O": 65, "Zr": 11}, "density_g_per_cm3": 6.801, "youngs_modulus_gpa": 149.7, "mean_coordination": 5.857, "mean_bond_length_angstrom": 2.045, "formation_energy_ev_per_atom": -3.577, "static_dielectric_constant": 18.991, "refractive_index": 2.051, "tauc_gap_ev": 5.335, "bulk_modulus_gpa": 147.766, "shear_modulus_gpa": 56.23, "electronic_dielectric_constant": 4.088, "hse06_gap_between_levels_at_gamma_ev": 5.155, "failures": [], "structure_from_the_learned_potential": {"cubic_cell_side_angstrom": 10.552, "positions_angstrom": {"Al": [[3.25, 2.439, 0.691], [6.568, 9.163, 1.954], [0.601, 8.614, 5.55], [7.061, 6.502, 0.476], [8.753, 7.779, 7.331], [9.615, 4.427, 1.598], [3.771, 8.488, 5.171], [2.125, 5.243, 1.422], [1.325, 4.425, 9.403], [4.933, 5.119, 10.464]], "Hf": [[9.171, 7.153, 2.932], [3.064, 0.692, 6.881], [3.992, 4.351, 7.26], [7.475, 4.902, 7.903], [8.07, 9.79, 4.924], [3.566, 3.537, 4.049], [7.487, 9.525, 9.457], [5.9, 2.21, 9.23], [0.881, 9.933, 1.264], [3.694, 10.23, 9.869], [8.399, 1.296, 1.845], [1.87, 7.565, 7.861], [0.614, 1.001, 4.268], [5.166, 7.642, 8.143]], "O": [[7.042, 8.171, 7.986], [7.664, 8.569, 3.228], [2.488, 0.882, 1.165], [8.159, 7.864, 10.414], [0.442, 5.341, 0.674], [9.715, 2.828, 0.787], [1.504, 9.669, 6.819], [6.958, 0.269, 6.135], [5.942, 5.679, 6.716], [6.042, 6.176, 9.493], [8.393, 3.472, 2.657], [7.657, 0.684, 3.528], [10.353, 3.783, 8.83], [0.063, 7.566, 4.199], [2.774, 8.969, 0.653], [2.241, 7.657, 5.564], [6.195, 4.965, 1.134], [4.486, 7.604, 3.816], [10.068, 10.019, 5.146], [0.269, 4.831, 5.586], [9.971, 2.455, 4.808], [1.455, 1.653, 6.156], [9.943, 1.523, 7.776], [4.559, 3.879, 9.315], [4.778, 0.928, 7.955], [2.215, 3.749, 0.215], [6.002, 3.231, 7.362], [4.919, 9.749, 2.236], [10.32, 8.19, 1.456], [5.467, 9.194, 9.712], [10.551, 7.622, 6.897], [8.651, 5.931, 1.173], [3.933, 2.572, 6.01], [1.854, 9.892, 3.226], [2.223, 0.628, 8.806], [7.575, 10.182, 0.949], [1.132, 6.136, 9.023], [4.176, 3.217, 1.959], [4.497, 1.444, 10.452], [7.523, 1.006, 9.139], [3.458, 8.845, 8.272], [8.047, 7.91, 5.692], [10.151, 5.27, 3.153], [3.725, 10.263, 5.146], [5.172, 4.885, 3.868], [10.284, 0.594, 2.459], [3.562, 6.27, 7.902], [3.033, 4.967, 5.451], [6.762, 2.219, 1.045], [8.705, 3.991, 6.682], [0.78, 8.574, 9.453], [7.777, 5.924, 3.994], [5.121, 8.02, 6.149], [2.071, 4.432, 3.023], [7.554, 3.615, 9.405], [7.038, 3.277, 4.712], [5.04, 1.896, 3.833], [5.966, 7.563, 1.413], [10.228, 0.401, 10.324], [9.08, 9.386, 8.126], [3.606, 6.002, 0.619], [2.175, 6.802, 2.489], [2.129, 3.789, 7.882], [8.841, 6.31, 8.439], [2.311, 1.931, 3.724]], "Zr": [[8.903, 4.191, 4.593], [6.26, 3.483, 2.568], [1.446, 5.915, 4.341], [6.006, 1.932, 5.723], [9.166, 2.297, 9.511], [10.092, 6.997, 10.21], [0.298, 3.216, 6.846], [6.025, 6.518, 4.838], [3.584, 0.476, 3.049], [0.27, 10.36, 8.391], [3.867, 7.704, 1.839]]}}, "structure_relaxed_by_dft": {"cubic_cell_side_angstrom": 10.552, "positions_angstrom": {"Al": [[3.238, 2.433, 0.7], [6.567, 9.155, 1.95], [0.597, 8.614, 5.544], [7.06, 6.499, 0.476], [8.752, 7.779, 7.333], [9.62, 4.417, 1.6], [3.768, 8.483, 5.17], [2.123, 5.242, 1.422], [1.322, 4.431, 9.401], [4.932, 5.117, 10.462]], "Hf": [[9.17, 7.149, 2.923], [3.07, 0.69, 6.888], [3.991, 4.353, 7.26], [7.469, 4.911, 7.91], [8.066, 9.787, 4.93], [3.559, 3.539, 4.051], [7.49, 9.525, 9.459], [5.905, 2.213, 9.233], [0.877, 9.932, 1.266], [3.705, 10.239, 9.868], [8.409, 1.287, 1.848], [1.872, 7.57, 7.857], [0.614, 1.007, 4.277], [5.165, 7.653, 8.144]], "O": [[7.048, 8.154, 7.991], [7.67, 8.576, 3.226], [2.484, 0.875, 1.172], [8.153, 7.866, 10.429], [0.441, 5.331, 0.671], [9.724, 2.824, 0.791], [1.503, 9.667, 6.809], [6.955, 0.261, 6.149], [5.943, 5.673, 6.716], [6.042, 6.173, 9.491], [8.401, 3.463, 2.658], [7.667, 0.69, 3.54], [10.349, 3.791, 8.827], [0.057, 7.566, 4.2], [2.768, 8.968, 0.643], [2.238, 7.654, 5.562], [6.197, 4.959, 1.127], [4.49, 7.622, 3.805], [10.065, 10.019, 5.146], [0.276, 4.832, 5.589], [9.976, 2.463, 4.813], [1.458, 1.649, 6.157], [9.936, 1.524, 7.776], [4.566, 3.885, 9.307], [4.773, 0.92, 7.976], [2.224, 3.755, 0.208], [6.01, 3.225, 7.364], [4.92, 9.758, 2.215], [10.323, 8.191, 1.455], [5.469, 9.192, 9.716], [10.549, 7.625, 6.897], [8.654, 5.918, 1.161], [3.933, 2.567, 6.016], [1.855, 9.88, 3.239], [2.218, 0.622, 8.809], [7.579, 10.181, 0.952], [1.136, 6.141, 9.025], [4.173, 3.22, 1.959], [4.486, 1.463, 10.449], [7.521, 1.005, 9.143], [3.457, 8.866, 8.256], [8.043, 7.908, 5.691], [10.151, 5.274, 3.148], [3.729, 10.258, 5.15], [5.17, 4.882, 3.865], [10.295, 0.601, 2.462], [3.567, 6.276, 7.911], [3.042, 4.972, 5.453], [6.771, 2.216, 1.037], [8.702, 4.008, 6.683], [0.775, 8.577, 9.445], [7.773, 5.926, 3.984], [5.112, 8.009, 6.15], [2.067, 4.427, 3.02], [7.556, 3.619, 9.404], [7.041, 3.278, 4.708], [5.033, 1.897, 3.83], [5.967, 7.556, 1.417], [10.218, 0.394, 10.326], [9.077, 9.385, 8.131], [3.606, 6.0, 0.622], [2.175, 6.8, 2.489], [2.129, 3.795, 7.88], [8.846, 6.313, 8.451], [2.308, 1.93, 3.716]], "Zr": [[8.899, 4.196, 4.597], [6.261, 3.478, 2.562], [1.444, 5.919, 4.339], [6.013, 1.93, 5.715], [9.167, 2.3, 9.511], [10.091, 6.994, 10.208], [0.297, 3.217, 6.843], [6.018, 6.512, 4.835], [3.587, 0.469, 3.066], [0.273, 10.363, 8.387], [3.856, 7.708, 1.83]]}}, "run_times": ["melt and quench on the learned potential PET-MAD-S 1.6 (with VASP's single points, to correct its pressure), 6 runs (97 to 100 atoms): 3,409 to 7,644 s each on 4 vCPUs (AMD EPYC, Intel Xeon).", "r²SCAN+rVV10 relaxation in VASP, 6 runs (97 to 100 atoms): 330 to 1,892 s each on 16 vCPUs (AMD EPYC, Intel Xeon).", "r²SCAN response to a field in VASP, 4 runs (97 to 100 atoms): 1,641 to 1,850 s each on 16 vCPUs (AMD EPYC).", "r²SCAN+rVV10 force constants in VASP, 4 runs (97 to 100 atoms): 503 to 866 s each on 16 vCPUs (AMD EPYC, Intel Xeon).", "r²SCAN+rVV10 elastic constants in VASP, 6 runs (97 to 100 atoms): 813 to 1,381 s each on 16 vCPUs (AMD EPYC, Intel Xeon).", "HSE06 levels in VASP, 4 runs (97 to 100 atoms): 158 to 383 s each on 16 vCPUs (AMD EPYC).", "r²SCAN optical spectrum in VASP, 4 runs (97 to 100 atoms): 635 to 931 s each on 16 vCPUs (AMD EPYC, Intel Xeon)."]}